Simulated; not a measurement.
{"formula": "Sr2PtAgAl4", "space_group": "Amm2", "property": "relaxed structure and formation energy", "method": {"name": "r²SCAN", "program": "dft", "known_error": "On alloys and other crystals with few anions or none in our tests, it missed measured formation enthalpies by 0.05 eV per atom and volumes by 1.5% on average. Its competing phases and elements may have used any of our builds. Put on one zero, their energies agreed within 0.13 meV per atom in nine of ten, but about one magnetic run in fifty ended in another state."}, "notes": ["A learned potential took the relaxation's first steps, and DFT finished it. No distortion of lower symmetry was looked for, except any that an order of spins or orbitals brings, so the crystal may be unstable against one.", "The values with spin–orbit coupling rest on a further run, with no atom moved. All the others leave it out.", "The hull is built from a list of measured and predicted phases of these elements, in the same method. Most of those were relaxed by a learned potential and then loosely by DFT, which in a few left the potential's cell as it was.", "In our tests the cohesive energies of 22 transition metals missed by 0.4 eV per atom on average, and a compound carries its elements' errors in proportion.", "The states at the Fermi level are averaged over about 0.1 eV.", "A label such as Sr1 counts that element's sites, in the structure's order.", "The formation energy is relative to fcc Sr (ferromagnetic in r²SCAN, unlike the real metal; the moments lower that metal by about 8 meV per Sr atom), fcc Pt, fcc Ag and fcc Al.", "Our list of phases has no other structure of this formula, so none was compared."], "values": {"formation_energy_eV_per_atom": -0.571, "energy_above_hull_meV_per_atom": 39, "cohesive_energy_eV_per_atom": 3.88, "band_gap_eV": 0.0, "states_at_fermi_level_per_eV_per_atom": 0.43, "unenhanced_sommerfeld_coefficient_mJ_per_K2_per_mol_of_atoms": 1.0, "density_g_per_cm3": 5.3, "volume_Å3_per_atom": 22.97, "magnetic_order": "none", "formation_energy_with_spin_orbit_eV_per_atom": -0.569, "band_gap_with_spin_orbit_eV": 0.0, "states_at_fermi_level_with_spin_orbit_per_eV_per_atom": 0.43, "dimensions_of_bonding": 3, "is_polar": true, "nearest_neighbours_Å": {"Pt–Al": 2.54, "Ag–Al": 2.63, "Sr–Pt": 3.13, "Sr–Ag": 3.18}, "neighbours": {"Sr1": "3 Pt (1 at 3.13 and 2 at 3.42 Å), 10 Al (4 at 3.43, 2 at 3.45 and 4 at 3.64 Å) and 2 Sr at 3.88 Å", "Sr2": "3 Ag (1 at 3.18 and 2 at 3.38 Å), 10 Al (2 at 3.50, 4 at 3.51 and 4 at 3.69 Å) and 2 Sr at 3.88 Å", "Pt": "6 Al (2 at 2.54 and 4 at 2.57 Å) and 3 Sr (1 at 3.13 and 2 at 3.42 Å)", "Ag": "6 Al (2 at 2.63 and 4 at 2.65 Å) and 3 Sr (1 at 3.18 and 2 at 3.38 Å)", "Al1": "2 Pt at 2.57 Å, 1 Ag at 2.63 Å, 3 Al (1 at 2.69 and 2 at 2.87 Å) and 5 Sr (1 at 3.45, 2 at 3.51 and 2 at 3.64 Å)", "Al2": "1 Pt at 2.54 Å, 2 Ag at 2.65 Å, 3 Al (2 at 2.87 and 1 at 2.94 Å) and 5 Sr (2 at 3.43, 1 at 3.50 and 2 at 3.69 Å)"}, "lowest_mixture_of_other_formulas": [{"formula": "Sr2Pt3Al8", "space_group": "P4_2/nmc", "share_of_atoms": 0.542, "formation_energy_eV_per_atom": -0.875, "structure_is_from": "OQMD"}, {"formula": "SrAg", "space_group": "Pnma", "share_of_atoms": 0.183, "formation_energy_eV_per_atom": -0.289, "structure_is_from": "the Materials Project"}, {"formula": "SrAl2", "space_group": "Imma", "share_of_atoms": 0.175, "formation_energy_eV_per_atom": -0.3, "structure_is_from": "the Materials Project"}, {"formula": "SrAg2Al3", "space_group": "P6/mmm", "share_of_atoms": 0.1, "formation_energy_eV_per_atom": -0.302, "structure_is_from": "Alexandria"}], "energy_above_that_mixture_meV_per_atom": 39}, "structure": {"cell": {"a": 7.42, "b": 4.27, "c": 11.599}, "sites": [["Sr", "2a", 0, 0, 0], ["Sr", "2b", 0.5, 0, 0.0984], ["Pt", "2a", 0, 0, 0.2698], ["Ag", "2b", 0.5, 0, 0.8246], ["Al", "4c", 0.1811, 0, 0.7261], ["Al", "4c", 0.3019, 0, 0.3725]], "relaxed_in": "r²SCAN", "before_relaxation": {"source": "a calculated one from the Open Quantum Materials Database", "space_group": "Amm2", "cell": {"a": 7.424, "b": 4.3, "c": 11.499}, "sites": [["Sr", "2a", 0, 0, 0], ["Sr", "2b", 0.5, 0, 0.1037], ["Pt", "2a", 0, 0, 0.2715], ["Ag", "2b", 0.5, 0, 0.8289], ["Al", "4c", 0.1842, 0, 0.7234], ["Al", "4c", 0.3023, 0, 0.3799]]}}, "notes_on_the_results": {"notes": ["No moments survive from a start with parallel spins."]}, "run_times": {"relaxation_and_ground_state": ["The learned potential PET-MAD, first guess at the structure, which DFT may not use (8 atoms): 18 s on 4 vCPUs (AMD EPYC).", "r²SCAN single point, 4 runs (8 atoms): from 12 s (162 k-points, light settings) to 24 s (540 k-points) on 4 vCPUs (AMD EPYC), summing to 69 s.", "r²SCAN relaxation, 2 runs (8 atoms, 5 steps): 11 s (240 k-points) and 17 s (540 k-points) on 16 vCPUs (AMD EPYC).", "r²SCAN single point with band energies (8 atoms, 240 k-points, bands at 204 k-points): 16 s on 16 vCPUs (AMD EPYC).", "r²SCAN single point with density of states (8 atoms, 108 k-points, 864-point k-mesh for the density of states): 20 s on 4 vCPUs (AMD EPYC).", "r²SCAN+SOC single point with density of states (8 atoms, 108 k-points, 864-point k-mesh for the density of states): 26 s on 16 vCPUs (AMD EPYC).", "Together these used 26 vCPU-minutes."]}}